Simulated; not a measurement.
{"step": "CH3CH(CH3)OH* → CH3C(CH3)OH* + H*", "covered_by": "acac*, 5 in the cell, or 3.1 a nm²", "abbreviations": {"acac": "acetylacetonate, C5H7O2"}, "face": "Ir(111)", "about": "Part of a network of reactions for the thermal atomic layer deposition of Ir on itself. The slab was cut from the crystal at rev-vdW-DF2's lattice (a = 3.859 Å), and is 11.1 Å thick, with its lowest 67% of atoms held. In rev-vdW-DF2's tests of this slab with Cl, CO and an adatom, a finer k-mesh than the energies' moved an energy of adsorption by up to 0.02 eV (1.0%), a wider cell (where the site was the same) by 0.05 eV (2.3%), and more held layers by 0.06 eV (2.9%), where the percentages are of those energies' mean size.", "method": "Plane-wave PAW DFT in our DFT code. rev-vdW-DF2 made the structures and vibrations, from starts that learned potentials proposed, and r²SCAN+rVV10, optB88-vdW and RPBE are single points on those structures. optB88-vdW is close kin to rev-vdW-DF2, so their agreement shows little. RPBE has no dispersion, so it binds large fragments too weakly, to the slab and to each other. A star marks what is adsorbed. Energies are electronic, with no zero-point energy unless they say so. PET-MAD ran with D3 dispersion. The slab is Ir150, with its lowest 100 atoms held, in a cell of 1.61 nm² by 30 Å, with a dipole correction. Its k-mesh is 2×2 shifted for structures and 3×3 shifted for energies, which are extrapolated from a Gaussian smearing of 0.2 eV. Each energy had a search for lower electronic states. rev-vdW-DF2's also tested for a magnet, and the other methods have spin only where it found one. In a bond or a structure the slab's atoms are marked (s) and the layer's (l), and z is from the slab's highest atom under the layer alone. Atoms count as bonded within 1.22 times the sum of their covalent radii plus 0.1 Å, and hollows of different stacking aren't told apart. Wavenumbers are with the slab held still, so by the reduced mass the stretch of a bond to one of its atoms is too low, by up to about half where that atom is much the lighter. The layer is held still too, so the stretch of a heavy atom's bond to one of its light atoms can be several times too low. The layer's copies are spectators, and whatever the equation names is added to them. Every structure has that same count, which stay whole on the slab but are arranged anew, and its energy is taken against the layer alone, as its own search arranged it, which needn't be the lowest way. What is added can squeeze the spectators into the rest of a small cell, which can cost more than on a wide face at this coverage. Only a metal atom that is added, bare or in a complex, may bond to spectators, and not if one of its ligands is their like. Any other bond to one counts as another species, and so as another step. Whether such a layer would form, or last at a process's temperature, isn't tested here. Each reactant and product is at its lowest found, in a cell of its own with the whole layer.", "the_layer_alone_in_rev-vdW-DF2": {"copies_by_their_bonds": {"C to 1 Ir; O to 1 Ir (×2)": 3, "C to 1 Ir (×2); O to 1 Ir (×2)": 2}}, "search": "The learned potential PET-MAD began 18 scans and 40 guesses with the bonds half made, tried tops in 112 further arrangements of the spectators, and refined the lowest. DFT tried 3 of its lowest paths, and a lower one may exist. Moves between sites, of the spectators too, are taken to be faster than the step.", "known_errors": ["Against 15 barriers of small molecules on Ru, Rh, Ir and NiAl, derived from measurements (three are those of functionals that match molecular beams, one of them RPBE), the mean absolute error was 0.41 eV (46% of the mean size) in rev-vdW-DF2, 0.50 (55%) in r²SCAN+rVV10, 0.35 (39%) in optB88-vdW and 0.16 (18%) in RPBE. On average rev-vdW-DF2 put the 7 from the gas 0.56 eV (77%) too low, the 5 splittings on the surface 0.29 eV (31%) too low and the 3 recombinations 0.28 eV (22%) too high. In rev-vdW-DF2, 29 differences between them of over 0.2 eV (0.87 on average) were 58% off, and 86% had the right sign. So rev-vdW-DF2 missed our pass mark (0.2 eV and 25%, with differences under 50% off and 85% right in sign). RPBE met it. Trends between faces are barely tested. No measured case had a halogen, a precursor or a large ligand, or was on Mo or a silicide.", "That check is of clean faces. Among spectators only two values were checked, water's binding among O on Ru and CO's barrier to burning among O on Rh (with 0.44 of a layer, against the measured 0.5), and the mean absolute error was 0.18 eV (20% of the mean size) in rev-vdW-DF2, 0.33 (37%) in r²SCAN+rVV10, 0.18 (21%) in optB88-vdW and 0.27 (30%) in RPBE. These are too few for a pass.", "A lower arrangement may exist. A fragment that is no step's reactant has seldom had such a start.", "Of 161 random states and tops on covered faces, a search twice as long from another seed found one lower by over 0.1 eV for 29 (18%), by 1.12 eV at most, and only a higher one for 25. It found one for 1 of the 2 that had none.", "In 14 random cases with no spin in the narrower cells, VASP's r²SCAN+rVV10 gave the saddles' heights over their two ends within 0.008 eV of this program's on average (1.0% of their mean size), and 0.04 eV at worst."], "outcome": "The top is a saddle that was converged on DFT's forces, with a negative curvature along its mode. DFT relaxations from its two sides gave the structures before and after it. Those could stop at 0.05 eV/Å, so either may be a shelf and no true minimum.", "top_above_the_reactants_eV": {"covered": {"rev-vdW-DF2": 1.87, "r²SCAN+rVV10": 2.0, "optB88-vdW": 1.9, "RPBE": 1.85, "range": "0.15 eV, 8% of their mean size (0.13 eV without RPBE)"}, "clean": {"rev-vdW-DF2": 0.8, "r²SCAN+rVV10": 0.85, "optB88-vdW": 0.86, "RPBE": 0.94}}, "top_above_the_free_molecule_eV": {"covered": {"r²SCAN+rVV10": 1.2, "RPBE": 3.23, "signs": "agree"}, "clean": {"rev-vdW-DF2": -0.06, "r²SCAN+rVV10": -0.24, "optB88-vdW": -0.05, "RPBE": 0.97}}, "rates": {"about": "By transition-state theory, at kT/h over the highest in free energy of the top and the two sides, with no tunnelling, diffusion or count of equivalent paths. Where two fragments meet, a constant is per site, and is to be multiplied by both coverages. The adsorbate's atoms vibrate harmonically on a rigid slab, with imaginary modes and those under 50 cm⁻¹ raised to that, which understates the entropy of what is loosely bound. They leave out the layer's own vibrations and the entropy of its arrangements. The products apart have no energy here, so no rise to them is counted.", "°C": [200, 300, 400], "forward": {"rev-vdW-DF2_zero_point_change_to_the_top_eV": -0.18, "rev-vdW-DF2_prefactor_over_the_top_at_300_°C_per_s": "3.9e+12", "log10_rate_constant_per_s": {"rev-vdW-DF2": [-5.5, -2.3, 0.0], "r²SCAN+rVV10": [-6.9, -3.4, -1.0], "optB88-vdW": [-5.8, -2.5, -0.2], "RPBE": [-5.2, -2.1, 0.1], "range": [1.7, 1.3, 1.1], "range_without_RPBE": [1.4, 1.1, 1.0]}}, "from_the_gas": {"about": "Of an ideal gas that is trapped at every collision, and then either leaves or takes this step, on 15 sites a nm². It assumes a free way to where the path begins, which may be a ready hole in the layer, so the real chance may be orders of magnitude lower.", "collisions_per_site_and_s_at_10_Pa": [10000.0, 9500.0, 8700.0], "log10_chance_per_collision_if_the_way_in_is_free": {"rev-vdW-DF2": [-18.7, -16.2, -14.5], "r²SCAN+rVV10": [-17.1, -15.0, -13.4], "optB88-vdW": [-18.7, -16.3, -14.5], "RPBE": [-38.7, -32.7, -28.5], "range": [21.6, 17.7, 15.1], "range_without_RPBE": [1.6, 1.3, 1.1]}}}, "in_rev-vdW-DF2": {"apart": {"CH3CH(CH3)OH*": "no bond to the slab", "H*": "H to 1 Ir"}, "along_the_path": {"before": {"eV_against_the_top_on_the_structures_mesh": -1.55, "parting_C5–H6_Å": 1.11, "bonded": "it lies clear of the slab"}, "top": {"eV_against_the_top_on_the_structures_mesh": 0.0, "parting_C5–H6_Å": 2.18, "bonded": "H to 1 Ir"}, "after": {"eV_against_the_top_on_the_structures_mesh": -0.02, "parting_C5–H6_Å": 2.5, "bonded": "H to 1 Ir"}}, "at_the_top": {"bonds_to_the_slab_Å": {"H6–Ir(s)": [1.63]}, "own_bonds_Å": {"C1–C5": 1.46, "C5–C7": 1.48, "C5–O11": 1.31}, "bader_charge_e": 0.37, "bader_charges_e": {"C1": -0.02, "C5": 0.67, "C7": 0.0, "O11": -1.12}, "work_function_eV": {"the_layer_alone": 3.24, "with_it": 2.91}, "wavenumbers_cm-1": "117i 105 125 139 165 189 214 244 327 413 487 536 623 803 835 928 963 1023 1030 1149 1311 1339 1366 1385 1398 1415 1433 1473 1851 2795 2895 2914 2922 2992 3056 3063", "to_the_nearest_spectators_Å": ["H12–O(l) 1.60", "H2–O(l) 1.97", "O11–H(l) 2.10"], "structure_Å": "C1 0.00 0.00 3.51; H2 1.01 -0.29 3.14; H3 -0.08 -0.32 4.56; H4 -0.75 -0.50 2.88; C5 -0.12 1.45 3.43; H6 0.95 1.57 1.53; C7 0.73 2.34 4.26; H8 1.17 3.14 3.65; H9 0.09 2.82 5.03; H10 1.52 1.77 4.76; O11 -1.19 1.95 2.86; H12 -1.03 2.91 2.61; Ir(s) 0.96 1.49 -0.10; O(l) -0.23 4.21 2.09; O(l) 2.49 -0.52 1.86; H(l) -2.65 0.44 2.85"}}, "notes": ["CH3CH(CH3)OH* is bound differently on the clean face (O to 1 Ir), so the two faces' values are of unlike states.", "Some of the clean face's values are from a cell of another width.", "In RPBE the reactant lies above the free molecule at this structure, so barriers and rates from that state mean little there."], "doubts": ["Some of these results are doubtful; see the notes after them."], "notes_on_the_results": {"doubts": ["Past the top one product has yet to bond to the surface. DFT didn't follow the rest of the way, so the barrier may be too low."]}, "run_times": ["a search for a fragment's layers with the learned potential PET-MAD (276 atoms): 7,503 s on 16 vCPUs (AMD EPYC).", "anneals by molecular dynamics, and relaxations with a learned potential, and not DFT (220 atoms): 168 s on one shared H100.", "relaxations with a learned potential, and not DFT (220 atoms): 5 s on one shared H100.", "rev-vdW-DF2 relaxation of a slab in our DFT code, 5 runs (220 atoms): 433 to 1,259 s each on 16 vCPUs (AMD EPYC, Intel Xeon).", "a run of our DFT code that needed more memory (220 atoms): 724 s on 32 vCPUs (AMD EPYC).", "rev-vdW-DF2 single point on a slab in our DFT code, with a search for lower electronic states (220 atoms): 925 s on 60 vCPUs (Intel Xeon).", "a search for a fragment's poses with the learned potential PET-MAD (162 atoms): 1,286 s on 16 vCPUs (Intel Xeon).", "a search for a step's saddles with the learned potential PET-MAD, 2 runs (162 to 232 atoms): 2,009 to 6,548 s each on 16 vCPUs (AMD EPYC, Intel Xeon).", "a search for a fragment's poses among spectators with the learned potential PET-MAD (232 atoms): 1,498 s on 16 vCPUs (Intel Xeon).", "rev-vdW-DF2 search for a saddle and its ends in our DFT code, with the learned potential PET-MAD choosing the steps (232 atoms): 12,701 s on 16 vCPUs (Intel Xeon).", "rev-vdW-DF2 single point on a slab in our DFT code, with a search for lower electronic states, 2 runs (220 to 232 atoms): 1,344 to 3,268 s each on 32 vCPUs (AMD EPYC, Intel Xeon).", "r²SCAN+rVV10 single point on a slab in our DFT code, with a search for lower electronic states, 2 runs (220 to 232 atoms): 532 to 570 s each on 32 vCPUs (AMD EPYC).", "optB88-vdW single point on a slab in our DFT code, with a search for lower electronic states, 2 runs (220 to 232 atoms): 193 to 252 s each on 32 vCPUs (Intel Xeon).", "RPBE single point on a slab in our DFT code, with a search for lower electronic states, 2 runs (220 to 232 atoms): 107 to 128 s each on 32 vCPUs (AMD EPYC).", "rev-vdW-DF2 single point on a slab in our DFT code, with a search for lower electronic states (220 atoms): 176 s on 16 vCPUs (AMD EPYC).", "rev-vdW-DF2 force constants of an adsorbate by finite differences in our DFT code, 2 runs (232 atoms): 2,079 to 2,660 s each on 16 vCPUs (AMD EPYC, Intel Xeon)."]}